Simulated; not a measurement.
{"formula": "VO(PO4)", "space_group": "P2_1/c", "property": "effective masses", "method": {"name": "r²SCAN without spin–orbit coupling or phonons, as the bare bands' conductivity masses, averaged over each edge's carriers at 300 K", "program": "The DFT code and BoltzTraP2 26.3.1", "known_error": "We have no test on bands as narrow as its holes', whose masses depend strongly on the functional, and whose real carriers often hop as small polarons, while in our tests the electrons' masses of 12 semiconductors were 8% off HSE06's."}, "notes": ["A carrier's mass is the harmonic mean over directions.", "The distance to the next band is the least at one k-point, among the states within 0.1 eV of the edge.", "Coordinates of k are in the reciprocal axes of the conventional cell.", "The remaining notes are on the crystal's structure and ground state.", "The gap in r²SCAN is typically 20 to 30% too narrow, by our tests."], "structure": {"cell": {"a": 7.239, "b": 6.943, "c": 7.652, "beta": 121.84}, "sites": [["V", "4e", 0.2496, 0.2305, 0.0457], ["P", "4e", 0.2487, 0.625, 0.2544], ["O", "4e", 0.0508, 0.757, 0.1556], ["O", "4e", 0.2538, -0.0048, 0.9249], ["O", "4e", 0.2497, 0.1549, 0.2393], ["O", "4e", 0.2432, 0.0063, 0.5885], ["O", "4e", 0.4504, 0.7536, 0.3483]], "relaxed_in": "r²SCAN", "starting_structure": "a calculated one from the Alexandria database"}, "values": {"electron_mass_mₑ": 2.6, "electron_masses_by_direction_mₑ": {"along b": 1.7, "at 8° from a": 2.3, "at 8° from the normal to the ab plane": 7.7}, "electron_density_of_states_mass_mₑ": 2.9, "effective_density_of_conduction_states_at_300_K_per_cm3": 1.2e+20, "conduction_bottom_at": "Γ", "distance_to_the_next_conduction_band_eV": 0.09, "hole_mass_mₑ": 3.1, "hole_masses_by_direction_mₑ": {"at 8° from the normal to the bc plane": 2.3, "along b": 3.1, "at 8° from c": 4.9}, "hole_density_of_states_mass_mₑ": 5.1, "effective_density_of_valence_states_at_300_K_per_cm3": 2.9e+20, "valence_top_at": "zone-boundary point k = (0.5, 0.5, 0)", "distance_to_the_next_valence_band_eV": 0.0}, "ground_state": {"method": "r²SCAN", "program": "dft", "energy_above_hull_meV_per_atom": 0, "magnetic_order": "none"}, "notes_on_the_results": {"notes": ["Two bands meet at the valence top, to within 5 meV."]}, "run_times": {"this_property": ["r²SCAN single point with band energies, 5 runs (28 atoms, 36 k-points): from 13 s (bands at 60 k-points) to 40 s (bands at 248 k-points) on 16 vCPUs, summing to 2.5 min.", "r²SCAN single point with band energies (28 atoms, 36 k-points, bands at 1 k-point): 7 s on 4 vCPUs (AMD EPYC).", "BoltzTraP2, band interpolation and Boltzmann transport (28 atoms, 10 bands, 566 irreducible k-points): 6 s on 4 vCPUs (AMD EPYC).", "Together these used 42 vCPU-minutes."]}}